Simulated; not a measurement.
{"formula": "NiCo2S4", "space_group": "Fd-3m", "property": "band gap", "method": {"name": "HSE06, without phonons or spin–orbit coupling", "program": "dft", "known_error": "In our tests HSE06 closed several narrow gaps, of up to 0.3 eV, and an optical one of 0.75 eV. A zero can also be false where the real crystal has a lower symmetry."}, "notes": ["The calculation keeps the crystal's symmetry, so it could miss a gap that needs orbitals or charges to order, or atoms to pair."], "structure": {"origin_choice": 2, "cell": {"a": 9.299}, "sites": [["Ni", "8a", 0.125, 0.125, 0.125], ["Co", "16d", 0.5, 0.5, 0.5], ["S", "32e", 0.259, 0.259, 0.259]], "relaxed_in": "r²SCAN", "starting_structure": "a calculated one from the Materials Project"}, "values": {"band_gap_eV": 0.0}, "measured": ["Measured: band gap 0 eV (spinel, metallic, no gap)."], "ground_state": {"method": "r²SCAN", "program": "dft", "energy_above_hull_meV_per_atom": 0, "band_gap_eV": 0.0, "magnetic_order": "none"}, "run_times": {"this_property": ["HSE06 single point with band energies (14 atoms, 4×4×4 k-mesh, bands at 2 k-points): 68 s on 16 vCPUs (AMD EPYC).", "HSE06 single point (14 atoms, 4×4×4 k-mesh): 33 s on 16 vCPUs (AMD EPYC).", "Together these used 27 vCPU-minutes."]}}